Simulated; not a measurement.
{"formula": "CaSnSiO5", "space_group": "C2/c", "property": "relaxed structure and ground state", "method": {"name": "SCAN", "program": "VASP 6.6.1", "in_general": "The crystal is relaxed with density functional theory in VASP, a plane-wave PAW code, using SCAN, a meta-GGA functional, with spin. DFT starts from a learned potential's guess (PET-MAD or PET-OMat) where that lies near the starting structure, and from the starting structure too where the guess goes far. A few collinear magnetic orders are tried wherever a moment survives, and the relaxation keeps the starting symmetry unless such an order lowers it. All this is at 0 K, for perfectly ordered crystals, without zero-point energy, spin–orbit coupling, a Hubbard U or long-range dispersion forces. VASP gives the energies, forces and stresses, and our own optimiser moves the atoms and the cell, with the stress corrected for the finite cutoff."}, "structure": {"cell": {"a": 6.677, "b": 8.887, "c": 7.159, "beta": 113.49}, "sites": [["Ca", "4e", 0, 0.3373, 0.25], ["Sn", "4a", 0, 0, 0], ["Si", "4e", 0, 0.6814, 0.25], ["O", "4e", 0, 0.0883, 0.25], ["O", "8f", 0.11, 0.213, 0.6286], ["O", "8f", 0.1748, 0.4332, 0.9131]], "relaxed_in": "SCAN", "starting_structure": "a measured one from the Crystallography Open Database", "before_relaxation": {"space_group": "C2/c", "cell": {"a": 6.668, "b": 8.89, "c": 7.152, "beta": 113.36}, "sites": [["Ca", "4e", 0, 0.3372, 0.25], ["Sn", "4a", 0, 0, 0], ["Si", "4e", 0, 0.6815, 0.25], ["O", "4e", 0, 0.087, 0.25], ["O", "8f", 0.112, 0.2116, 0.63], ["O", "8f", 0.176, 0.4321, 0.9147]]}}, "values": {"volume_Å3_per_atom": 12.18, "density_g_per_cm3": 4.55, "formation_energy_eV_per_atom": -2.749, "band_gap_eV": 4.22, "least_direct_gap_eV": 4.28, "magnetic_order": "none"}, "measured": ["Measured at an unlisted temperature: a = 6.668 Å, b = 8.890 Å, c = 7.152 Å and β = 113.36° (Rath et al., American Mineralogist 88, 293, 2003; COD 9002892). The relaxed volume is 0.1% larger. In the measured cell, the relaxed fractional coordinates put every atom within 0.02 Å of its measured place."], "notes_on_the_results": {"notes": ["Relaxed CaSnSiO₅: space group C2/c, 16 atoms in the primitive cell, 12.18 Å³ per atom, 4.55 g/cm³", "Neighbours: Ca has 9 O (5 at 2.21 to 2.44, 2 at 2.74 and 2 at 3.19 Å) and 1 Si at 3.06 Å [2 more O at 3.73 Å]. Sn has 6 O (2 at 1.95, 2 at 2.09 and 2 at 2.10 Å) [SnO₆ octahedron, angles 85 to 95°]. Si has 4 O at 1.64 Å [SiO₄ tetrahedron, angles 103 to 113°]. O1 has 2 Sn at 1.95 Å (133° apart) and 1 Ca at 2.21 Å. O2 has 1 Si at 1.64 Å, 1 Sn at 2.10 Å (Si–O–Sn 127°) and 2 Ca at 2.44 and 2.74 Å. O3 has 1 Si at 1.64 Å, 1 Sn at 2.09 Å (Si–O–Sn 139°) and 2 Ca at 2.41 and 3.19 Å. The shortest Sn–Si distance is 3.35 Å, Ca–Sn 3.42 Å, Sn–Sn 3.58 Å and Si–Si 3.99 Å.", "Formation energy: −2.749 eV per atom, from fcc Ca (space group Fm-3m), grey Sn (space group Fd-3m), Si (space group Fd-3m) and O₂ molecules.", "Magnetism: no moments survive from a start with parallel spins.", "Band gap (SCAN): 4.22 eV, indirect, from the zone-boundary point k = (0.5, 0.5, 0) to Γ. The least direct gap is 4.28 eV, at Γ. Here k is in the reciprocal axes of the conventional cell."]}, "run_times": {"this_calculation": ["VASP, SCAN single point (16 atoms, 24 k-points, spin-polarised, light settings): 6.7 min on 4 vCPUs (AMD EPYC).", "VASP, SCAN single point (16 atoms, 96 k-points): 4.6 min on 16 vCPUs (AMD EPYC).", "The learned potential PET-OMat, finite-difference Hessian to precondition DFT's relaxation (16 atoms): 9 s on 4 vCPUs (AMD EPYC).", "VASP, SCAN relaxation (16 atoms, 24 k-points, 4 steps): 5.2 min on 16 vCPUs (AMD EPYC).", "VASP, SCAN single point with band energies (16 atoms, 48 k-points, bands at 121 k-points): 9.4 min on 16 vCPUs (AMD EPYC).", "Together these used 5.6 vCPU-hours."]}}